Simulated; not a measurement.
{"formula": "Pt2Al3", "space_group": "P-3m1", "property": "relaxed structure and ground state", "method": {"name": "r²SCAN", "program": "VASP 6.6.1", "in_general": "The crystal is relaxed with density functional theory in VASP, a plane-wave PAW code, using r²SCAN, a meta-GGA functional, with spin. DFT starts from a learned potential's guess (PET-MAD or PET-OMat) where that lies near the starting structure, and from the starting structure too where the guess goes far. A few collinear magnetic orders are tried wherever a moment survives, and the relaxation keeps the starting symmetry unless such an order lowers it. All this is at 0 K, for perfectly ordered crystals, without zero-point energy, spin–orbit coupling, a Hubbard U or long-range dispersion forces. VASP gives the energies, forces and stresses, and our own optimiser moves the atoms and the cell, with the stress corrected for the finite cutoff."}, "structure": {"cell": {"a": 4.208, "c": 5.188}, "sites": [["Pt", "2d", "1/3", "2/3", 0.1664], ["Al", "1a", 0, 0, 0], ["Al", "2d", "1/3", "2/3", 0.6474]], "relaxed_in": "r²SCAN", "starting_structure": "a calculated one from the Materials Project", "before_relaxation": {"space_group": "P-3m1", "cell": {"a": 4.207, "c": 5.189}, "sites": [["Pt", "2d", "1/3", "2/3", 0.1661], ["Al", "1a", 0, 0, 0], ["Al", "2d", "1/3", "2/3", 0.6468]]}}, "values": {"volume_Å3_per_atom": 15.91, "density_g_per_cm3": 9.83, "formation_energy_eV_per_atom": -1.089, "cohesive_energy_eV_per_atom": 5.51, "band_gap_eV": 0.0, "magnetic_order": "none"}, "notes_on_the_results": {"notes": ["Relaxed Pt₂Al₃: space group P-3m1, 5 atoms in the primitive cell, 15.91 Å³ per atom, 9.83 g/cm³", "Neighbours: Pt has 8 Al at 2.50 to 2.69 Å and 3 Pt at 2.98 Å. Al1 has 6 Pt at 2.58 Å and 6 Al at 3.04 Å. Al2 has 5 Pt (1 at 2.50, 3 at 2.61 and 1 at 2.69 Å) and 6 Al (3 at 2.87 and 3 at 3.04 Å).", "Formation energy: −1.089 eV per atom, from fcc Pt (space group Fm-3m) and fcc Al (space group Fm-3m).", "Cohesive energy: 5.51 eV per atom, from free atoms. The elements' own are Pt 5.65, Al 3.60. These all leave out spin–orbit coupling, which usually lowers a free atom's energy more than a bound one's, and so would probably lower the crystal's cohesive energy by up to about 0.21 eV per atom.", "Magnetism: no moments. No lower state came from starting with parallel spins.", "Band gap (r²SCAN): none, so it is a metal. The density of states at the Fermi level, averaged over about 0.1 eV, is 0.17 per eV per atom."]}, "run_times": {"this_calculation": ["VASP, r²SCAN single point, 4 runs (5 atoms): from 41 s (288 k-points, light settings) to 2.0 min (800 k-points) on 4 vCPUs (AMD EPYC), summing to 4.7 min.", "The learned potential PET-OMat, finite-difference Hessian to precondition DFT's relaxation, 2 runs (5 atoms): 10 to 12 s each on 4 vCPUs (AMD EPYC).", "VASP, r²SCAN relaxation (5 atoms, 288 k-points, 2 steps): 99 s on 4 vCPUs (AMD EPYC).", "VASP, r²SCAN relaxation (5 atoms, 800 k-points, 2 steps): 83 s on 16 vCPUs (Intel Xeon).", "VASP, r²SCAN single point with band energies (5 atoms, 800 k-points, bands at 208 k-points): 2.3 min on 16 vCPUs (AMD EPYC).", "Together these used 86 vCPU-minutes."]}}